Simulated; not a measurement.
{"material": "amorphous Si₆₈Al₃₂ oxide", "family": "silicate glasses and oxynitrides", "design": {"base": "Si", "second": "Al", "second_percent": 32, "third": null, "third_percent": 0, "fourth": null, "fourth_percent": 0, "nitrogen": 0}, "nominal_atomic_percent": {"Al": 11.27, "O": 64.79, "Si": 23.94}, "method": "The learned potential PET-MAD-S 1.6 cooled 6 melts of about 100 atoms (starting temperature 4000 to 4500 K) at 89 to 98 K/ps, with its pressure corrected to DFT's, to 45% of their starting temperature, and then to 300 K in a few ps. r²SCAN+rVV10 then relaxed each glass's atoms and volume at 0 K. Springs kept the hot anions from pairing. So fast a quench leaves more disorder than a real glass has, and the composition may really crystallise or unmix. VASP then calculated the cells in r²SCAN+rVV10 at one k-point, without spin. A cell counts as relaxed if no force is over 0.15 eV/Å. A learned potential proposes how the ions follow a strain or a field, and directions in which it slides are pinned. That can leave one cell's modulus a fifth too high. The moduli are Voigt's averages, an upper bound. Neighbours are counted within 1.32 times the cation's usual distance to its three nearest anions, and their means are over the cations. The mean bond length averages each kind of bond's median. The formation energy is from the elements' crystals and molecules, whose runs had their own cutoff and k-meshes, with no correction. The electrons' responses are plain r²SCAN's. The spectrum is of independent electrons on a finer mesh, with the empty bands raised by HSE06's shift. Tauc's line is fitted where α is 30,000 to 200,000 per cm, and no gap is given where it ends well below the cells' lowest transitions. The index is at 633 nm, from ε∞ in a finite field, with that spectrum's dispersion.", "check_against_measurements": {"summary": "Against measurements on dense films and bulk glasses of oxides and oxynitrides, this method's mean error, and its root-mean-square error in a change, were: density 1% low and 5% (45 cases); Young's modulus 18% low and 21% (29 cases); index 1% high and 3% (34 cases); dielectric constant κ 3% low and 37% (76 cases); Tauc gap 13% low and 23% (31 cases, and 1 with no value). Over amorphous materials of all sorts, they were 1% high and 2% for 50 bond lengths, and 1% high and 13% for 53 coordination numbers. No formation energy or thermal conductivity was compared.", "properties": {"density": {"bar": "met", "least_change_taken_as_resolved": "12%"}, "Young's modulus": {"bar": "missed, with an error in a change of 21% (23% among films), against a bar of 11% and 64% for predicting no change", "least_change_taken_as_resolved": "26%"}, "refractive index": {"bar": "missed, with an error in a change of 4.1% among films, against a bar of 3.5% and 19% for predicting no change", "least_change_taken_as_resolved": "7%"}, "dielectric constant κ": {"bar": "missed, with an error in a change of 37% (45% among films), against a bar of 15% and 90% for predicting no change", "least_change_taken_as_resolved": "57%"}, "Tauc gap": {"bar": "missed, with an error in a change of 23%, against a bar of 9% and 39% for predicting no change", "least_change_taken_as_resolved": "26%"}, "mean bond length": {"bar": "missed, with an error in a change of 2.7% among films, against a bar of 2% and 22% for predicting no change", "least_change_taken_as_resolved": "4%"}, "mean coordination number": {"bar": "missed, with an error in a change of 13% (15% among films), against a bar of 10% and 69% for predicting no change", "least_change_taken_as_resolved": "17%"}}}, "density_g_per_cm3": {"mean": 2.326, "standard_error": 0.042, "cells": 6}, "youngs_modulus_gpa": {"mean": 75.337, "standard_error": 3.522, "cells": 6}, "refractive_index": {"mean": 1.496, "standard_error": 0.013, "cells": 4}, "static_dielectric_constant": {"mean": 4.527, "standard_error": 0.193, "cells": 4}, "tauc_gap_ev": {"mean": 6.574, "standard_error": 0.102, "cells": 4}, "mean_coordination": {"mean": 4.028, "standard_error": 0.02, "cells": 6}, "mean_bond_length_angstrom": {"mean": 1.665, "standard_error": 0.004, "cells": 6}, "formation_energy_ev_per_atom": {"mean": -2.993, "standard_error": 0.006, "cells": 6}, "reuss_lower_bound_on_youngs_modulus_gpa": 65.603, "neighbours": {"Al": {"O": {"number": 4.088, "median_distance_angstrom": 1.761}}, "O": {"Al": {"number": 0.713, "median_distance_angstrom": 1.761}, "Si": {"number": 1.477, "median_distance_angstrom": 1.618}}, "Si": {"O": {"number": 4.0, "median_distance_angstrom": 1.618}}}, "spectrum": {"note": "Near and below the gap it includes the defect states that so fast a quench leaves.", "photon_energy_ev": [5.6, 6.1, 6.6, 7.1, 7.6, 8.1, 8.6, 9.1, 9.6], "epsilon_2": [0.0, 0.005, 0.021, 0.054, 0.131, 0.255, 0.408, 0.586, 0.783]}, "notes_on_the_results": {"remarks": ["HSE06's highest filled and lowest empty levels at Γ, which may be a defect's, lie 5.75, 6.19, 5.64, 5.83 eV apart in the cells. It puts the six levels on each side of the gap 1.13 eV further apart, on average, than r²SCAN does.", "Tauc's line is fitted to the cells' mean r²SCAN spectrum of independent electrons, raised by that much, where α is 30,000 to 200,000 cm⁻¹. α first reaches 10,000 cm⁻¹ at 7.05 eV and 100,000 cm⁻¹ at 8.60 eV.", "The cells' own indices are 1.529, 1.506, 1.474, 1.473, and those cells' mean density is 2.330 g/cm³."]}, "run_times": ["melt and quench on the learned potential PET-MAD-S 1.6 (with VASP's single points, to correct its pressure), 5 runs (97 to 102 atoms): 2,657 to 4,687 s each on 4 vCPUs (AMD EPYC, Intel Xeon).", "r²SCAN+rVV10 relaxation in VASP, 6 runs (97 to 102 atoms): 193 to 1,161 s each on 16 vCPUs (AMD EPYC, Intel Xeon).", "r²SCAN response to a field in VASP, 4 runs (97 to 102 atoms): 692 to 1,534 s each on 16 vCPUs (AMD EPYC, Intel Xeon).", "r²SCAN+rVV10 force constants in VASP, 4 runs (97 to 102 atoms): 444 to 617 s each on 16 vCPUs (AMD EPYC).", "r²SCAN+rVV10 elastic constants in VASP, 6 runs (97 to 102 atoms): 591 to 1,236 s each on 16 vCPUs (AMD EPYC, Intel Xeon).", "HSE06 levels in VASP, 4 runs (97 to 102 atoms): 117 to 164 s each on 16 vCPUs (AMD EPYC).", "r²SCAN optical spectrum in VASP, 4 runs (97 to 102 atoms): 377 to 730 s each on 16 vCPUs (AMD EPYC).", "r²SCAN response to a field in VASP (again, by damped steps, as the Born charges had missed their sum rule), 2 runs (97 to 102 atoms): 1,189 to 1,286 s each on 16 vCPUs (AMD EPYC, Intel Xeon).", "melt and quench on the learned potential PET-MAD-S 1.6 (102 atoms): 4,333 s on 4 vCPUs (AMD EPYC)."]}